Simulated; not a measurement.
{"formula": "Ba2AlRuO6", "space_group": "Fm-3m", "property": "relaxed structure and formation energy", "method": {"name": "r²SCAN", "program": "dft", "known_error": "On oxides and halides in our tests, it missed measured formation enthalpies by 0.07 eV per atom and volumes by 1% on average. Its competing phases and elements may have used any of our builds. Put on one zero, their energies agreed within 0.13 meV per atom in nine of ten, but about one magnetic run in fifty ended in another state."}, "notes": ["A learned potential took the relaxation's first steps, and DFT finished it. No distortion of lower symmetry was looked for, except any that an order of spins or orbitals brings, so the crystal may be unstable against one.", "The hull is built from a list of measured and predicted phases of these elements, in the same method. Most of those were relaxed by a learned potential and then loosely by DFT, which in a few left the potential's cell as it was.", "In our tests the cohesive energies of 22 transition metals missed by 0.4 eV per atom on average, and a compound carries its elements' errors in proportion.", "The formation energy is relative to bcc Ba, fcc Al, hcp Ru and O₂ molecules.", "Its gap is called direct or indirect in the zone of the magnetic cell, which is twice as large as the crystal's primitive cell and folds its bands.", "The calculation leaves out spin–orbit coupling, which is strong on Ru, and can change or remove the moments, and with them the order and any gap.", "r²SCAN can choose the wrong magnetic order, or give one to a crystal that really has none."], "caution": "Some of these results are doubtful; see the notes after them.", "values": {"formation_energy_eV_per_atom": -2.532, "energy_above_hull_meV_per_atom": 28, "cohesive_energy_eV_per_atom": 5.63, "band_gap_eV": 0.76, "gap_is_direct": false, "least_direct_gap_eV": 0.93, "density_g_per_cm3": 6.73, "volume_Å3_per_atom": 12.3, "magnetic_order": "antiferromagnetic", "kind_of_order_is_decided_in_this_method": true, "net_moment_μB_per_formula_unit": 0.0, "dimensions_of_bonding": 3, "is_polar": false, "nearest_neighbours_Å": {"Al–O": 1.96, "Ru–O": 1.99, "Ba–O": 2.79}, "neighbours": {"Ba": "12 O at 2.79 Å [BaO₁₂ cuboctahedron]", "Al": "6 O at 1.96 Å [AlO₆ octahedron]", "Ru": "6 O at 1.99 Å [RuO₆ octahedron]", "O": "1 Al at 1.96 Å, 1 Ru at 1.99 Å (Al–O–Ru 180°) and 4 Ba at 2.79 Å"}, "shortest_distances_of_other_pairs_Å": {"Ba–Al": 3.42, "Ba–Ru": 3.42, "Ba–Ba": 3.95, "Al–Ru": 3.95}, "lowest_mixture_of_other_formulas": [{"formula": "BaAl2O4", "space_group": "P6_3", "share_of_atoms": 0.35, "formation_energy_eV_per_atom": -3.326, "structure_is_from": "the Materials Project"}, {"formula": "Ba5Ru3O12", "space_group": "Pnma", "share_of_atoms": 0.333, "formation_energy_eV_per_atom": -2.221, "structure_is_by_analogy": true}, {"formula": "Ba4Ru3O12", "space_group": "R-3m", "share_of_atoms": 0.317, "formation_energy_eV_per_atom": -2.063, "structure_is_from": "our own calculations"}], "energy_above_that_mixture_meV_per_atom": 25}, "structure": {"cell": {"a": 7.894}, "sites": [["Ba", "8c", 0.25, 0.25, 0.25], ["Al", "4a", 0, 0, 0], ["Ru", "4b", 0.5, 0.5, 0.5], ["O", "24e", 0.2485, 0, 0]], "relaxed_in": "r²SCAN", "before_relaxation": {"source": "a calculated one from the Alexandria database", "space_group": "Fm-3m", "cell": {"a": 7.993}, "sites": [["Ba", "8c", 0.25, 0.25, 0.25], ["Al", "4a", 0, 0, 0], ["Ru", "4b", 0.5, 0.5, 0.5], ["O", "24e", 0.2477, 0, 0]]}}, "notes_on_the_results": {"notes": ["Through its 12 O, Ba shares faces with 6 Ba, 4 Al and 4 Ru, and corners with 12 Ba. Through its 6 O, Al shares faces with 8 Ba, and corners with 6 Ru. Through its 6 O, Ru shares faces with 8 Ba, and corners with 6 Al.", "The crystal lies 28 meV per atom above another structure of this formula, one from our own calculations in space group P-3m1. That structure has a formation energy of −2.560 eV per atom and 13.1 Å³ per atom, and is listed with 20 atoms in its primitive cell. On its own mesh of k-points, that structure's gap is 1.3 eV in r²SCAN (a full calculation may find another magnetic order, and a gap that differs by about 1 eV).", "Without a U, the gap in r²SCAN of a compound with moments on an open d shell can be several times too narrow."]}, "run_times": {"relaxation_and_ground_state": ["The learned potential PET-MAD, first guess at the structure, which DFT may not use (10 atoms): 16 s on 4 vCPUs (Intel Xeon).", "r²SCAN single point, 9 runs: from 7 s (10 atoms, 6×6×6 k-mesh, light settings) to 24 s (20 atoms, 150 k-points, spin-polarised) on 4 vCPUs (AMD EPYC), summing to 2.2 min.", "r²SCAN relaxation (10 atoms, 6×6×6 k-mesh, spin-polarised, 5 steps): 17 s on 4 vCPUs (AMD EPYC).", "r²SCAN relaxation (20 atoms, 150 k-points, spin-polarised, 5 steps): 13 s on 16 vCPUs (AMD EPYC).", "r²SCAN single point with band energies, 3 runs (20 atoms, 150 k-points, spin-polarised): from 9 s (bands at 6 k-points) to 21 s (bands at 80 k-points) on 16 vCPUs (AMD EPYC), summing to 40 s.", "Together these used 25 vCPU-minutes."]}}